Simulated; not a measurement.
{"formula": "ScCo2RuB", "space_group": "P4/mmm", "property": "Bader charges", "method": {"name": "r²SCAN, with Bader's analysis of the density", "program": "our DFT code", "known_error": "In our tests on over 100 crystals, our DFT code's and VASP's mean charges of an element differed by 0.01 e in the median, and by about 0.3 e at most, in perchlorates, where our DFT code's match a calculation with all the electrons."}, "notes": ["A Bader charge is not an oxidation state: in a salt it's usually smaller, and in an alloy it also counts how the atoms share the space.", "Our own script averages the atoms' charges, and gives any maximum of the density on a bond between two like atoms of a non-metal or metalloid to those atoms.", "Electrons between the atoms, as in an electride, count as an atom's unless the density has a maximum there.", "The remaining notes are on the crystal's structure and ground state.", "r²SCAN puts the magnetic metals Cr, Fe and Co too low in energy beside many of their compounds, so one that has been made can seem unstable, most of all where that element is among its competing phases.", "r²SCAN can give a metal moments that are too large, or that the real one lacks, and can choose the wrong order."], "values": {"mean_charges_e": {"Sc": 1.6, "Co": -0.2, "Ru": -0.7, "B": -0.5}, "mean_basin_volumes_Å3": {"Sc": 10.0, "Co": 13.2, "Ru": 17.9, "B": 7.4}}, "structure": {"cell": {"a": 3.884, "c": 4.08}, "sites": [["Sc", "1a", 0, 0, 0], ["Co", "2e", 0, 0.5, 0.5], ["Ru", "1c", 0.5, 0.5, 0], ["B", "1d", 0.5, 0.5, 0.5]], "relaxed_in": "r²SCAN", "starting_structure": "a calculated one from the Alexandria database"}, "ground_state": {"method": "r²SCAN", "program": "our DFT code", "energy_above_hull_meV_per_atom": 100, "magnetic_order": "ferromagnetic"}, "run_times": {"this_property": ["Our DFT code, r²SCAN single point with Bader charges (5 atoms, 1,452 k-points, spin-polarised): 1.8 min on 4 vCPUs (Intel Xeon)."]}}